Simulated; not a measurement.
{"formula": "Ca2Co6P5", "space_group": "I4/mmm", "property": "magnetic moments under pressure", "method": {"name": "r²SCAN, from cells of slightly less and more volume with the shape and atoms relaxed, at 0 K", "program": "dft", "known_error": "In our tests of r²SCAN on three strongly magnetic metals, the net moment's fall with pressure was within 12% of the measured one in two of them, but three times too small in YFe₂, and in 29 crystals whose d ln m/d ln V was 1 or more, another meta-GGA found no magnetic order in half, and typically differed by a factor of two in the rest."}, "notes": ["The remaining notes are on the crystal's structure and ground state.", "r²SCAN puts the magnetic metals Cr, Fe and Co too low in energy beside many of their compounds, so one that has been made can seem unstable, most of all where that element is among its competing phases.", "r²SCAN can give a metal moments that are too large, or that the real one lacks, and can choose the wrong order."], "caution": "Some of these results are doubtful; see the notes after them.", "values": {"log_moment_slope_with_log_volume": null, "hydrostatic_bulk_modulus_GPa": 100}, "structure": {"cell": {"a": 3.745, "c": 24.58}, "sites": [["Ca", "4e", 0, 0, 0.1508], ["Co", "4d", 0, 0.5, 0.25], ["Co", "8g", 0, 0.5, 0.052], ["P", "2a", 0, 0, 0], ["P", "4e", 0, 0, 0.2962], ["P", "4e", 0, 0, 0.402]], "relaxed_in": "r²SCAN", "starting_structure": "a calculated one from the Open Quantum Materials Database"}, "ground_state": {"method": "r²SCAN", "program": "dft", "energy_above_hull_meV_per_atom": 21, "magnetic_order": "antiferromagnetic", "kind_of_order_is_decided_in_this_method": false}, "notes_on_the_results": {"notes": ["With 2% less and more volume (steps of 0.02 in ln V), and the shape and atoms relaxed, in the same magnetic order, the pressure changes by +2.29 and −1.73 GPa, which is a bulk modulus of 100 GPa. Each 1% of volume changes a by 0.15% and c by 0.71%.", "The integral of the spin density's size, which is 0.13 μB per atom, changes by −10.08% when squeezed and by +33.72% when stretched. Those make no single slope, as where the spin state changes. The squeezed side alone gives a d ln m/d ln V of 5.04 and the stretched side 16.86, and neither counts as a result.", "The remaining notes are on the crystal's structure and ground state.", "The magnetic order is undecided, since the lowest states are too close to rank with confidence."]}, "run_times": {"this_property": ["r²SCAN relaxation in a fixed cell, 5 runs (26 atoms, 256 k-points, spin-polarised): from 85 s (3 steps) to 2.0 min (4 steps) on 16 vCPUs (AMD EPYC), summing to 8.3 min."]}}